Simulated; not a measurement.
{"formula": "TiRhIrCu", "space_group": "F-43m", "property": "orbital make-up of the electronic states", "method": {"name": "r²SCAN, with Löwdin's projections of the states", "program": "our DFT code", "known_error": "In our tests on 61 crystals, our DFT code and VASP agreed within 0.05 eV on a centre and 1 point on a share nine times in ten, but another choice of orbitals often changes a share by 10 to 60% of itself, and typically moves a centre by 0.1 eV, or by 0.3 for an early metal's d and 0.7 for a metal's p."}, "notes": ["Our DFT code projects the states on free atoms' orbitals, made orthogonal by Löwdin's method, and our own script averages over energy, so counts and shares are approximate.", "A shell's centre is the mean energy of the middle 80% of its filled states, over all its element's atoms, and its marks are the means around their 10% and 90% points. Its count includes its share of the bonds, so a formally empty shell has one too.", "Energies are from the Fermi level, and states are counted down to −12 eV, or −17 for Ti 3d. A shell may have gaps between its marks, so its centre is a mean and needn't be a level. Weight in a distant band can pull a mark far out, and the centre too.", "Densities of states are of both spins, and are converged to about 5%, except beside narrow peaks and in dips. Those at the Fermi level are averaged over about 0.1 eV, so beside a steep edge they take in its tail.", "The rest of the states lies in shells that aren't named, such as most elements' outer s, or in no orbital, as between the atoms. Most metals' empty p shells aren't projected on, so their neighbours' counts and shares take in part of that weight.", "These states are calculated without spin–orbit coupling, which would split Ir 5d."], "values": {"filled_shells": {"Ti 3d": {"electrons_per_atom": 2.7, "centre_eV": -2.59, "lower_mark_eV": -4.9, "upper_mark_eV": -0.4}, "Rh 4d": {"electrons_per_atom": 8.4, "centre_eV": -2.61, "lower_mark_eV": -4.7, "upper_mark_eV": -0.7}, "Ir 5d": {"electrons_per_atom": 8.1, "centre_eV": -2.83, "lower_mark_eV": -4.7, "upper_mark_eV": -0.6}, "Cu 3d": {"electrons_per_atom": 9.7, "centre_eV": -2.29, "lower_mark_eV": -4.0, "upper_mark_eV": -0.8}}, "states_at_the_fermi_level_per_eV_per_atom": 0.83, "mean_states_per_eV_per_atom_in_ranges_from_the_fermi_level": {"−1.5 to 0 eV": 1.63, "−0.3 to 0 eV": 1.41, "0 to 0.3 eV": 0.48, "0 to 1.5 eV": 0.4}, "shares_at_the_fermi_level_percent": {"Ti 3d": 24, "Rh 4d": 22, "Ir 5d": 21, "Cu 3d": 13, "the rest": 21}, "states_at_the_fermi_level_per_eV_per_atom_of_its_element": {"Ti 3d": 0.79, "Rh 4d": 0.73, "Ir 5d": 0.69, "Cu 3d": 0.42}}, "structure": {"cell": {"a": 6.027}, "sites": [["Ti", "4a", 0, 0, 0], ["Rh", "4c", 0.25, 0.25, 0.25], ["Ir", "4d", 0.75, 0.75, 0.75], ["Cu", "4b", 0.5, 0.5, 0.5]], "relaxed_in": "r²SCAN", "starting_structure": "a calculated one from the Alexandria database"}, "ground_state": {"method": "r²SCAN", "program": "our DFT code", "energy_above_hull_meV_per_atom": 76, "magnetic_order": "none"}, "notes_on_the_results": {"notes": ["Within 1.5 eV of the Fermi level the density of states, per eV and atom and averaged over about 0.1 eV, is highest (3.48) at −1.30 eV. It stays above half of that from −1.43 to −1.12 eV. Within 1.5 eV of the Fermi level it is lowest (0.086) at +0.75 eV."]}, "run_times": {"this_property": ["Our DFT code, r²SCAN single point with density of states (4 atoms, 10×10×10 k-mesh, 19×19×19 k-mesh for the density of states): 19 s on 4 vCPUs (Intel Xeon)."]}}